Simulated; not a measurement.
{"formula": "YVB4", "space_group": "Pbam", "property": "electric field gradients and quadrupole couplings", "method": {"name": "r²SCAN", "program": "dft", "known_error": "In our tests on 74 crystals, 83 quadrupole couplings of various elements lay typically 10% from the measured ones, and within 25% four times in five, though small ones can be far off."}, "notes": ["The gradients are for atoms at rest. Vzz is the tensor's principal value of largest size. A coupling is the size of eQVzz/h, for the isotope's tabulated quadrupole moment Q (Stone, IAEA, INDC(NDS)-0833, 2021). A site's number counts its element's sites in the structure's order."], "caution": "Some of these results are doubtful; see the notes after them.", "values": {"sites": {"Y": {"Vzz_1e21_V_per_m2": -3.35, "asymmetry": 0.82}, "V": {"Vzz_1e21_V_per_m2": 5.54, "asymmetry": 0.89, "isotope": "51V", "quadrupole_coupling_size_MHz": 6.96, "highest_NQR_line_MHz": 1.36}, "B1": {"Vzz_1e21_V_per_m2": -0.47, "asymmetry": 0.11, "Vzz_axis": "at 36° to its shortest bond (to B)", "isotope": "11B", "quadrupole_coupling_size_MHz": 0.458, "highest_NQR_line_MHz": 0.229}, "B2": {"Vzz_1e21_V_per_m2": -0.36, "asymmetry": 0.07, "Vzz_axis": "at 16° to its shortest bond (to B)", "isotope": "11B", "quadrupole_coupling_size_MHz": 0.357, "highest_NQR_line_MHz": 0.179}, "B3": {"Vzz_1e21_V_per_m2": -0.45, "asymmetry": 0.25, "Vzz_axis": "at 43° to its shortest bond (to B)", "isotope": "11B", "quadrupole_coupling_size_MHz": 0.444, "highest_NQR_line_MHz": 0.224}, "B4": {"Vzz_1e21_V_per_m2": -0.4, "asymmetry": 0.98, "isotope": "11B", "quadrupole_coupling_size_MHz": 0.39, "highest_NQR_line_MHz": 0.224}}}, "structure": {"cell": {"a": 6.004, "b": 11.62, "c": 3.439}, "sites": [["Y", "4g", 0.1239, 0.1515, 0], ["V", "4g", 0.1266, 0.4174, 0], ["B", "4h", 0.0233, 0.6918, 0.5], ["B", "4h", 0.1144, 0.5473, 0.5], ["B", "4h", 0.1364, 0.9675, 0.5], ["B", "4h", 0.2146, 0.8147, 0.5]], "relaxed_in": "r²SCAN", "starting_structure": "a calculated one from the Materials Project"}, "ground_state": {"method": "r²SCAN", "program": "dft", "energy_above_hull_meV_per_atom": 0, "magnetic_order": "none"}, "notes_on_the_results": {"notes": ["By Löwdin's projections, B1's p orbital along the axis of Vzz holds 0.88 electrons, and the two across it 0.87 each on average; B3's p orbital along the axis of Vzz holds 0.88 electrons, and the two across it 0.87 each on average; B4's p orbital along the axis of Vzz holds 0.86 electrons, and the two across it 0.86 each on average. These counts move charge from anions to cations, so they compare only between sites with like neighbours, and to about 0.03 electron. So small an imbalance says little about the gradient.", "At Y and V, a coarser mesh of k-points may change the gradient by up to a quarter, or by 0.04 × 10²¹ V/m² where it is small.", "Where the asymmetry is near 1, Vzz's sign and axis say little."]}, "run_times": {"this_property": ["r²SCAN single point with electric field gradients, 2 runs (24 atoms): 6 s (360 k-points) and 18 s (784 k-points) on 16 vCPUs.", "r²SCAN single point (24 atoms, 360 k-points): 13 s on 16 vCPUs (AMD EPYC).", "Together these used 9.9 vCPU-minutes."]}}